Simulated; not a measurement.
{"formula": "Tl2BiP2S7", "space_group": "C2/c", "property": "spin–orbit splittings at the band edges", "method": {"name": "r²SCAN with spin–orbit coupling", "program": "dft", "known_error": "In our tests on 11 semiconductors with no atom heavier than tellurium, r²SCAN's split-off energies were typically 5% under the measured ones (in Carrier and Wei, arXiv:cond-mat/0403409), while its gaps are usually too narrow, and its spin splittings have had only one test against measurement (Sakano et al., arXiv:1205.3005)."}, "notes": ["The bands, and so the gap, were made self-consistent with spin–orbit coupling, with no atom moved.", "The crystal has an inversion, which with time reversal keeps every level twofold, so no band's spins are split.", "Coordinates of k are in the reciprocal axes of the conventional cell.", "The remaining notes are on the crystal's structure and ground state.", "Without spin–orbit coupling, the gap in r²SCAN+rVV10 of a compound of Pb, Bi or Po can be far wider than the real one, as it is in PbTe and Bi₂Te₃.", "With spin–orbit coupling a gap in r²SCAN+rVV10 is usually too narrow, so it needn't be nearer the real one than the gap without."], "caution": "The crystal's structure or ground state is in some doubt; see the notes after the results.", "values": {"r²SCAN_gap_without_the_coupling_eV": 2.31, "r²SCAN_gap_with_the_coupling_eV": 1.78, "valence_top_at": "near k = (0, 0.33, 0)", "conduction_bottom_at": "near k = (0.67, 0, 0.08)", "valence_spin_splitting_meV": 0, "valence_spin_splitting_coefficient_α_eV_Å": 0, "conduction_spin_splitting_meV": 0, "conduction_spin_splitting_coefficient_α_eV_Å": 0}, "structure": {"cell": {"a": 23.042, "b": 6.69, "c": 18.422, "beta": 121.01}, "sites": [["Tl", "8f", 0.0095, 0.0288, 0.3831], ["Tl", "8f", 0.1799, 0.4966, 0.5258], ["Bi", "8f", 0.1616, 0.4525, 0.7452], ["P", "8f", 0.049, 0.4773, 0.811], ["P", "8f", 0.163, 0.0065, 0.1351], ["S", "8f", 0.0256, 0.48, 0.9006], ["S", "8f", 0.098, 0.2237, 0.8095], ["S", "8f", 0.0986, 0.2301, 0.5842], ["S", "8f", 0.1013, 0.2804, 0.308], ["S", "8f", 0.1051, 0.257, 0.1005], ["S", "8f", 0.218, 0.032, 0.765], ["S", "8f", 0.2288, 0.0124, 0.0911]], "relaxed_in": "r²SCAN+rVV10", "starting_structure": "a measured one from the Crystallography Open Database"}, "ground_state": {"method": "r²SCAN+rVV10", "program": "dft", "energy_above_hull_meV_per_atom": 0, "magnetic_order": "none"}, "notes_on_the_results": {"notes": ["Without the coupling, neither edge is a threefold level that lies clear of the other bands, so no split-off energy is given.", "The remaining notes are on the crystal's structure and ground state.", "The ground state's band edges weren't searched for again with spin–orbit coupling, so its gap with that may be too wide."]}, "run_times": {"this_property": ["r²SCAN single point, 2 runs (48 atoms): 9 s (10 k-points) and 17 s (36 k-points) on 16 vCPUs (AMD EPYC).", "r²SCAN single point with band energies, 3 runs (48 atoms, 10 k-points): from 16 s (bands at 11 k-points) to 32 s (bands at 43 k-points) on 16 vCPUs (AMD EPYC), summing to 71 s.", "r²SCAN+SOC single point with band energies (48 atoms, 10 k-points, with a search for the band edges over many further k-points): 58 s on 16 vCPUs (AMD EPYC).", "Together these used 41 vCPU-minutes."]}}